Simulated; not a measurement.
{"material": "amorphous Si₅₈Al₄₂ oxynitride with 28% N", "family": "silicate glasses and oxynitrides", "design": {"base": "Si", "second": "Al", "second_percent": 42, "third": null, "third_percent": 0, "fourth": null, "fourth_percent": 0, "nitrogen": 28}, "nominal_atomic_percent": {"Al": 16.34, "N": 17.11, "O": 43.99, "Si": 22.57}, "method": "One cell of this glass, which learned potentials quenched from the melt and DFT then relaxed. One cell's values scatter about the glass's. Springs kept the hot anions from pairing. So fast a quench leaves more disorder than a real glass has, and the composition may really crystallise or unmix. VASP then calculated the cells in r²SCAN+rVV10 at one k-point, without spin. A cell counts as relaxed if no force is over 0.15 eV/Å. A learned potential proposes how the ions follow a strain or a field, and directions in which it slides are pinned. That can leave one cell's modulus a fifth too high. The moduli are Voigt's averages, an upper bound. Neighbours are counted within 1.32 times the cation's usual distance to its three nearest anions, and their means are over the cations. The mean bond length averages each kind of bond's median. The formation energy is from the elements' crystals and molecules, whose runs had their own cutoff and k-meshes, with no correction. The electrons' responses are plain r²SCAN's. The spectrum is of independent electrons on a finer mesh, with the empty bands raised by HSE06's shift. Tauc's line is fitted where α is 30,000 to 200,000 per cm, and no gap is given where it ends well below the cells' lowest transitions. The index is at 633 nm, from ε∞ in a finite field, with that spectrum's dispersion.", "check_against_measurements": {"summary": "Against measurements on dense films and bulk glasses of oxides and oxynitrides, this method's mean error, and its root-mean-square error in a change, were: density 1% low and 5% (45 cases); Young's modulus 18% low and 21% (29 cases); index 1% high and 3% (34 cases); dielectric constant κ 3% low and 37% (76 cases); Tauc gap 13% low and 23% (31 cases, and 1 with no value). Over amorphous materials of all sorts, they were 1% high and 2% for 50 bond lengths, and 1% high and 13% for 53 coordination numbers. No formation energy or thermal conductivity was compared.", "properties": {"density": {"bar": "met", "least_change_taken_as_resolved": "12%"}, "Young's modulus": {"bar": "missed, with an error in a change of 21% (23% among films), against a bar of 11% and 64% for predicting no change", "least_change_taken_as_resolved": "26%"}, "refractive index": {"bar": "missed, with an error in a change of 4.1% among films, against a bar of 3.5% and 19% for predicting no change", "least_change_taken_as_resolved": "7%"}, "dielectric constant κ": {"bar": "missed, with an error in a change of 37% (45% among films), against a bar of 15% and 90% for predicting no change", "least_change_taken_as_resolved": "45%"}, "Tauc gap": {"bar": "missed, with an error in a change of 23%, against a bar of 9% and 39% for predicting no change", "least_change_taken_as_resolved": "26%"}, "mean bond length": {"bar": "missed, with an error in a change of 2.7% among films, against a bar of 2% and 22% for predicting no change", "least_change_taken_as_resolved": "4%"}, "mean coordination number": {"bar": "missed, with an error in a change of 13% (15% among films), against a bar of 10% and 69% for predicting no change", "least_change_taken_as_resolved": "17%"}}}, "atoms_in_the_cell": {"Al": 17, "N": 17, "O": 44, "Si": 22}, "density_g_per_cm3": 2.97, "youngs_modulus_gpa": 171.054, "mean_coordination": 4.205, "mean_bond_length_angstrom": 1.743, "formation_energy_ev_per_atom": -2.465, "static_dielectric_constant": 7.407, "refractive_index": 1.742, "tauc_gap_ev": 5.581, "bulk_modulus_gpa": 126.166, "shear_modulus_gpa": 67.131, "electronic_dielectric_constant": 2.98, "hse06_gap_between_levels_at_gamma_ev": 4.563, "failures": [], "structure_from_the_learned_potential": {"cubic_cell_side_angstrom": 10.428, "positions_angstrom": {"Al": [[8.267, 2.343, 5.389], [1.965, 0.15, 3.013], [2.017, 10.04, 0.057], [9.425, 5.519, 4.085], [4.417, 6.535, 1.709], [0.302, 4.111, 1.183], [9.541, 8.941, 6.58], [5.453, 2.875, 9.421], [0.959, 3.432, 6.282], [2.304, 2.626, 9.215], [6.215, 1.233, 7.421], [5.599, 6.008, 8.966], [5.616, 8.671, 6.689], [2.568, 7.763, 2.761], [2.899, 2.704, 1.401], [9.158, 5.364, 7.531], [6.997, 1.522, 2.309]], "N": [[0.375, 2.032, 7.283], [1.308, 8.957, 2.483], [5.77, 7.922, 8.476], [6.052, 5.838, 2.065], [8.481, 6.652, 8.891], [2.599, 6.133, 6.369], [7.622, 8.143, 6.691], [4.611, 4.6, 5.326], [5.888, 9.323, 0.468], [0.729, 6.023, 4.311], [8.744, 5.665, 5.77], [5.209, 10.421, 6.445], [7.886, 0.695, 0.937], [0.224, 5.729, 0.29], [3.3, 6.219, 3.643], [8.376, 1.549, 3.671], [6.185, 1.211, 9.23]], "O": [[9.269, 9.496, 2.63], [5.607, 2.996, 7.552], [1.088, 8.318, 0.022], [4.771, 6.853, 10.393], [0.434, 5.057, 6.941], [8.768, 3.762, 8.045], [6.503, 6.545, 4.611], [2.616, 6.63, 1.275], [6.707, 3.154, 1.738], [9.161, 7.873, 0.818], [9.4, 1.709, 9.468], [4.252, 8.333, 2.299], [2.34, 3.709, 7.78], [9.412, 10.009, 5.253], [0.1, 10.368, 0.581], [1.905, 0.851, 9.095], [6.702, 8.433, 2.925], [2.187, 6.247, 9.037], [3.951, 2.04, 5.46], [3.846, 2.773, 10.187], [1.476, 3.161, 0.194], [3.438, 9.179, 9.817], [4.338, 5.151, 8.209], [6.91, 3.371, 5.393], [6.086, 4.503, 10.002], [8.066, 1.508, 6.986], [6.486, 5.552, 7.059], [8.549, 6.566, 3.055], [8.268, 5.147, 0.719], [0.425, 1.109, 3.533], [0.015, 9.859, 7.773], [2.147, 3.782, 4.785], [9.927, 2.37, 1.543], [3.174, 10.296, 4.244], [9.711, 4.16, 2.902], [0.206, 7.63, 6.486], [2.507, 0.898, 1.477], [2.399, 0.264, 6.637], [3.865, 3.006, 2.933], [9.926, 3.021, 5.027], [4.637, 7.604, 5.751], [7.875, 9.492, 9.093], [1.76, 4.223, 2.29], [5.686, 0.419, 2.702]], "Si": [[3.789, 3.305, 4.512], [9.261, 2.244, 7.981], [6.992, 6.848, 3.083], [7.544, 8.038, 8.445], [1.549, 6.739, 0.001], [10.311, 8.89, 1.452], [0.961, 6.356, 5.971], [1.141, 0.542, 7.614], [2.807, 5.326, 7.862], [6.948, 0.018, 10.137], [1.944, 5.095, 3.649], [9.116, 6.411, 0.091], [5.871, 4.126, 6.363], [7.386, 6.543, 5.947], [9.808, 2.558, 3.312], [4.847, 8.451, 9.888], [3.94, 6.232, 5.283], [5.614, 9.34, 2.154], [3.724, 0.432, 5.671], [9.426, 0.113, 3.787], [9.413, 1.156, 0.529], [6.784, 4.628, 1.125]]}}, "structure_relaxed_by_dft": {"cubic_cell_side_angstrom": 10.412, "positions_angstrom": {"Al": [[8.256, 2.35, 5.376], [1.968, 0.147, 3.017], [2.019, 10.038, 0.044], [9.409, 5.515, 4.073], [4.397, 6.507, 1.708], [0.298, 4.102, 1.176], [9.514, 8.935, 6.576], [5.446, 2.866, 9.418], [0.963, 3.436, 6.271], [2.305, 2.633, 9.197], [6.208, 1.235, 7.41], [5.584, 5.995, 8.939], [5.627, 8.659, 6.677], [2.566, 7.751, 2.772], [2.882, 2.704, 1.405], [9.147, 5.351, 7.528], [6.985, 1.52, 2.305]], "N": [[0.376, 2.016, 7.249], [1.291, 8.936, 2.518], [5.76, 7.907, 8.462], [6.043, 5.827, 2.057], [8.484, 6.643, 8.874], [2.588, 6.134, 6.344], [7.61, 8.134, 6.681], [4.596, 4.59, 5.328], [5.877, 9.3, 0.469], [0.73, 6.009, 4.29], [8.735, 5.659, 5.762], [5.222, 10.406, 6.43], [7.879, 0.68, 0.943], [0.228, 5.72, 0.291], [3.309, 6.205, 3.626], [8.366, 1.557, 3.66], [6.183, 1.213, 9.218]], "O": [[9.247, 9.484, 2.635], [5.595, 2.993, 7.554], [1.096, 8.316, 0.039], [4.757, 6.834, 10.376], [0.437, 5.063, 6.933], [8.765, 3.749, 8.033], [6.484, 6.516, 4.605], [2.603, 6.611, 1.278], [6.694, 3.144, 1.717], [9.148, 7.864, 0.816], [9.395, 1.691, 9.447], [4.237, 8.32, 2.285], [2.328, 3.705, 7.76], [9.375, 10.011, 5.258], [0.11, 10.351, 0.586], [1.906, 0.862, 9.079], [6.68, 8.421, 2.936], [2.179, 6.259, 9.01], [3.935, 2.03, 5.471], [3.841, 2.787, 10.186], [1.463, 3.155, 0.184], [3.428, 9.169, 9.783], [4.323, 5.152, 8.175], [6.885, 3.356, 5.386], [6.076, 4.503, 9.976], [8.052, 1.506, 6.97], [6.48, 5.544, 7.056], [8.532, 6.561, 3.046], [8.261, 5.136, 0.716], [0.43, 1.116, 3.534], [0.01, 9.839, 7.78], [2.144, 3.768, 4.782], [9.912, 2.364, 1.54], [3.18, 10.267, 4.241], [9.69, 4.165, 2.881], [0.208, 7.643, 6.454], [2.501, 0.89, 1.472], [2.404, 0.235, 6.633], [3.859, 2.997, 2.933], [9.91, 3.04, 5.015], [4.638, 7.594, 5.752], [7.859, 9.476, 9.078], [1.754, 4.192, 2.29], [5.669, 0.426, 2.702]], "Si": [[3.791, 3.292, 4.516], [9.255, 2.228, 7.963], [6.974, 6.835, 3.079], [7.534, 8.02, 8.438], [1.549, 6.731, 10.412], [10.3, 8.876, 1.463], [0.952, 6.361, 5.946], [1.142, 0.533, 7.601], [2.788, 5.331, 7.835], [6.936, 0.018, 10.124], [1.948, 5.08, 3.641], [9.11, 6.401, 0.089], [5.854, 4.12, 6.363], [7.379, 6.535, 5.936], [9.796, 2.565, 3.302], [4.834, 8.434, 9.872], [3.94, 6.225, 5.271], [5.596, 9.325, 2.154], [3.731, 0.416, 5.671], [9.405, 0.122, 3.789], [9.401, 1.147, 0.526], [6.774, 4.624, 1.113]]}}, "run_times": ["melt and quench on the learned potential PET-MAD-S 1.6 (with VASP's single points, to correct its pressure), 6 runs (98 to 103 atoms): 3,475 to 7,009 s each on 4 vCPUs (AMD EPYC, Intel Xeon).", "r²SCAN+rVV10 relaxation in VASP, 6 runs (98 to 103 atoms): 217 to 721 s each on 16 vCPUs (AMD EPYC, Intel Xeon).", "r²SCAN response to a field in VASP, 4 runs (98 to 103 atoms): 490 to 1,828 s each on 16 vCPUs (AMD EPYC, Intel Xeon).", "r²SCAN+rVV10 force constants in VASP, 4 runs (98 to 103 atoms): 412 to 626 s each on 16 vCPUs (AMD EPYC).", "r²SCAN+rVV10 elastic constants in VASP, 6 runs (98 to 103 atoms): 525 to 1,063 s each on 16 vCPUs (AMD EPYC, Intel Xeon).", "HSE06 levels in VASP, 4 runs (98 to 103 atoms): 112 to 265 s each on 16 vCPUs (AMD EPYC, Intel Xeon).", "r²SCAN optical spectrum in VASP, 4 runs (98 to 103 atoms): 319 to 670 s each on 16 vCPUs (AMD EPYC, Intel Xeon)."]}